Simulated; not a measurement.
{"formula": "KNaPaI6", "space_group": "P-31c", "property": "relaxed structure and formation energy", "method": {"name": "r²SCAN+rVV10", "program": "dft", "known_error": "On compounds of Pa to Cm in our tests, with or without rVV10, it missed over 50 measured formation enthalpies by 0.07 to 0.08 eV per atom and 147 volumes by 2.2% on average. Its competing phases and elements may have used any of our builds. Put on one zero, their energies agreed within 0.13 meV per atom in nine of ten, but about one magnetic run in fifty ended in another state."}, "notes": ["The values with spin–orbit coupling rest on a further run, with no atom moved and the spins started along c. All the others leave it out. With Pa to Cm we haven't tested the coupling's effect on the formation energy against measurement, and it can differ much between functionals and between programs.", "The hull is built from a list of measured and predicted phases of these elements, in the same method. Most of those were relaxed by a learned potential and then loosely by DFT, which in a few left the potential's cell as it was.", "In our tests the cohesive energies of Th to Cm missed by up to 1 eV per atom.", "Our list of phases has no other structure of this formula, so none was compared.", "Few compounds of Pa have been made, so a missing competing phase is likelier than usual.", "A partly filled 5f shell has several states in r²SCAN, and a calculation can end in one that is up to 0.1 eV per atom above the lowest, with another gap and another ranking of the magnetic orders.", "The moments on protactinium are the spins alone, without the orbital moment, which opposes the spin and is usually as large or larger. The real moments on protactinium, and their order, may be quite different, or they may vanish.", "Protactinium has no stable isotope, so this crystal is radioactive.", "With spin–orbit coupling a gap in r²SCAN+rVV10 is usually too narrow, so it needn't be nearer the real one than the gap without.", "r²SCAN+rVV10 can choose the wrong magnetic order, or give one to a crystal that really has none."], "caution": "Some of these results are doubtful; see the notes after them.", "structure": {"cell": {"a": 7.954, "c": 14.644}, "sites": [["K", "2b", 0, 0, 0], ["Na", "2c", "1/3", "2/3", 0.25], ["Pa", "2d", "2/3", "1/3", 0.25], ["I", "12i", 0.0127, 0.3682, 0.6289]], "relaxed_in": "r²SCAN+rVV10", "before_relaxation": {"source": "a calculated one from the Alexandria database", "space_group": "P-31c", "cell": {"a": 8.136, "c": 15.392}, "sites": [["K", "2b", 0, 0, 0], ["Na", "2c", "1/3", "2/3", 0.25], ["Pa", "2d", "2/3", "1/3", 0.25], ["I", "12i", 0.0197, 0.3717, 0.6347]]}}, "values": {"formation_energy_eV_per_atom": -1.336, "energy_above_hull_meV_per_atom": 25, "cohesive_energy_eV_per_atom": 3.3, "band_gap_eV": 1.15, "gap_is_direct": true, "least_direct_gap_eV": 1.15, "density_g_per_cm3": 4.36, "volume_Å3_per_atom": 44.58, "magnetic_order": "ferromagnetic", "kind_of_order_is_decided_in_this_method": false, "net_moment_μB_per_formula_unit": 1.0, "formation_energy_with_spin_orbit_eV_per_atom": -1.322, "band_gap_with_spin_orbit_eV": 0.94, "dimensions_of_bonding": 3, "is_polar": false, "nearest_neighbours_Å": {"Pa–I": 3.04, "Na–I": 3.17, "K–I": 3.44}, "neighbours": {"K": "6 I at 3.44 Å [KI₆ octahedron]", "Na": "6 I at 3.17 Å [NaI₆ octahedron, angles 82 to 95°]", "Pa": "6 I at 3.04 Å [PaI₆ octahedron, angles 87 to 95°]", "I": "1 Pa at 3.04 Å, 1 Na at 3.17 Å and 1 K at 3.44 Å"}, "lowest_mixture_of_other_formulas": [{"formula": "K2PaI6", "space_group": "P2_1/c", "share_of_atoms": 0.5, "formation_energy_eV_per_atom": -1.429, "structure_is_from": "Alexandria"}, {"formula": "Na2PaI6", "space_group": "Pnnm", "share_of_atoms": 0.5, "formation_energy_eV_per_atom": -1.291, "structure_is_from": "Alexandria"}], "energy_above_that_mixture_meV_per_atom": 25}, "notes_on_the_results": {"notes": ["DFT reaches this structure both by itself and after a learned potential has taken the relaxation's first steps. No distortion of lower symmetry was looked for, except any that an order of spins or orbitals brings, so the crystal may be unstable against one.", "Another state ties with parallel spins, which are shown by convention.", "Through its 6 I, Na shares edges with 3 Pa. Through its 6 I, Pa shares edges with 3 Na. That count leaves out K.", "The formation energy is relative to bcc K, bcc Na, tetragonal Pa and solid I₂.", "The magnetic order is undecided, since the lowest states are too close to rank with confidence. The spins lie 8.0 Å or more apart and hardly couple, so they would be paramagnetic at all but the lowest temperatures.", "The band gap is direct, at Γ. Both edges of the gap belong to the majority spin. r²SCAN puts the filled 5f levels of protactinium too high and the empty ones too low, so the real gap may be much wider than r²SCAN's, as it was by 1.5 to 2 eV in our tests of three dioxides.", "Its band edges weren't searched for again with spin–orbit coupling, so its gap with that may be too wide."]}, "run_times": {"relaxation_and_ground_state": ["The learned potential PET-MAD, first guess at the structure, which DFT may not use (18 atoms): 15 s on 4 vCPUs (Intel Xeon).", "r²SCAN+rVV10 single point, 5 runs (18 atoms): from 21 s (18 k-points, light settings) to 49 s (18 k-points, spin-polarised, light settings) on 4 vCPUs (Intel Xeon), summing to 2.8 min.", "r²SCAN+rVV10 single point, 5 runs (spin-polarised, light settings): from 15 s (18 atoms, 32 k-points) to 48 s (36 atoms, 16 k-points) on 16 vCPUs (Intel Xeon), summing to 2.9 min.", "r²SCAN+rVV10 relaxation, 5 runs (18 atoms, spin-polarised): from 15 s (18 k-points, 2 steps) to 57 s (75 k-points, 2 steps) on 16 vCPUs (Intel Xeon), summing to 3.0 min.", "r²SCAN+rVV10 single point with band energies, 3 runs (18 atoms, spin-polarised): from 27 s (12 k-points, bands at 11 k-points) to 67 s (75 k-points, bands at 30 k-points) on 16 vCPUs (Intel Xeon), summing to 2.2 min.", "r²SCAN+rVV10+SOC single point with band energies (18 atoms, 12 k-points, bands at 11 k-points): 78 s on 16 vCPUs (Intel Xeon).", "Together these used 2.7 vCPU-hours."]}}